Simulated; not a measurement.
{"series": "Core levels after adsorption of the hydrides of group 16 on Ir(111), with a quarter layer of O in fcc hollows (2×2)", "what_changes": "the element", "about": "These values are gathered from the members' own records, and the series may have further members that aren't given here. A pair of members is compared in the methods that have both. The methods disagree on it if two put it in opposite orders, each by more than any stated margin, and it's otherwise too close to tell if one is within that margin. Signs are counted likewise. A percentage is null where the mean size is within the margin. Agreement between methods doesn't show that they're right.", "quantities": [{"quantity": "shift of the named atom's line from the free molecule's, in eV", "methods_and_checks": ["Plane-wave PAW DFT in VASP 6.6.1, as the difference of total energies with and without a core hole, corrected on a surface for the hole's periodic images. Each functional takes the same structure, which r²SCAN+rVV10 in our DFT code relaxed, mostly from a learned potential's proposal. Each element's binding energies are tied to one measured line, so the functionals' agreement on their size shows little, and it's their changes between members that test them. The runs have a frozen core, and on our test molecules r²SCAN's 2p shifts of Al, Si, P and S were on average 6 to 7% larger than all-electron PySCF's, by up to 0.6 eV, and some metals' were off by as large a share or more. A small shift whose initial- and final-state parts nearly cancel can be off by a larger one. A member with unlike atoms of an element gives the sort that its note names. Unless the quantity names an element, that atom can be of another element from one member to the next, as the one that binds comes first. Outside metals each face has its own zero, its vacuum level, so a change of binding energy between faces includes that of their potentials, and spectra wouldn't show it as it stands. Members can differ in their site and coverage, and their own records have the known errors."], "members": [{"member": "H2O", "note": "1s of O in H2O, bonded to 2 H, and to Ir of the surface; counted from free H2O's O bonded to 2 H", "r²SCAN": -0.69, "RPBE": -0.95, "PBEsol": -0.75}, {"member": "H2S", "note": "2p3/2 of S in H2S, bonded to 2 H, and to Ir of the surface; counted from free H2S's S bonded to 2 H", "r²SCAN": -0.66, "RPBE": -0.89, "PBEsol": -0.69}, {"member": "H2Se", "note": "3d5/2 of Se in H2Se, bonded to 2 H, and to Ir of the surface; counted from free H2Se's Se bonded to 2 H; its sort is unchecked against measurements", "r²SCAN": -0.69, "RPBE": -0.89, "PBEsol": -0.71}], "agreement": {"margin": 0.1, "all methods": {"on_each_member's_sign": {"agree": 3, "disagree": 0}, "on_each_pair's_order": {"agree": 0, "disagree": 0, "too_close_to_tell": 3}}, "RPBE against r²SCAN": {"on_each_member's_sign": {"agree": 3, "disagree": 0}, "on_each_pair's_order": {"agree": 0, "disagree": 0, "too_close_to_tell": 3}, "mean_difference": -0.23, "mean_absolute_difference_as_percent_of_the_mean_size": 33.8, "mean_absolute_difference_in_changes_between_members_as_percent_of_their_mean_size": null}, "PBEsol against r²SCAN": {"on_each_member's_sign": {"agree": 3, "disagree": 0}, "on_each_pair's_order": {"agree": 0, "disagree": 0, "too_close_to_tell": 3}, "mean_difference": -0.0367, "mean_absolute_difference_as_percent_of_the_mean_size": 5.4, "mean_absolute_difference_in_changes_between_members_as_percent_of_their_mean_size": null}}}, {"quantity": "shift from the substrate's own line, of a surface atom that the species has changed, in eV", "methods_and_checks": ["Plane-wave PAW DFT in VASP 6.6.1, as the difference of total energies with and without a core hole, corrected on a surface for the hole's periodic images. Each functional takes the same structure, which r²SCAN+rVV10 in our DFT code relaxed, mostly from a learned potential's proposal. Each element's binding energies are tied to one measured line, so the functionals' agreement on their size shows little, and it's their changes between members that test them. The runs have a frozen core, and on our test molecules r²SCAN's 2p shifts of Al, Si, P and S were on average 6 to 7% larger than all-electron PySCF's, by up to 0.6 eV, and some metals' were off by as large a share or more. A small shift whose initial- and final-state parts nearly cancel can be off by a larger one. A member with unlike atoms of an element gives the sort that its note names. Unless the quantity names an element, that atom can be of another element from one member to the next, as the one that binds comes first. Outside metals each face has its own zero, its vacuum level, so a change of binding energy between faces includes that of their potentials, and spectra wouldn't show it as it stands. Members can differ in their site and coverage, and their own records have the known errors."], "members": [{"member": "H2O", "note": "4f7/2 of surface Ir bonded to 9 Ir, and to O of the species", "r²SCAN": -0.36, "RPBE": -0.37, "PBEsol": -0.34}, {"member": "H2S", "note": "4f7/2 of surface Ir bonded to 9 Ir, and to S of the species", "r²SCAN": -0.29, "RPBE": -0.29, "PBEsol": -0.29}, {"member": "H2Se", "note": "4f7/2 of surface Ir bonded to 9 Ir, and to Se of the species; its sort is unchecked against measurements", "r²SCAN": -0.33, "RPBE": -0.33, "PBEsol": -0.33}], "agreement": {"margin": 0.1, "all methods": {"on_each_member's_sign": {"agree": 3, "disagree": 0}, "on_each_pair's_order": {"agree": 0, "disagree": 0, "too_close_to_tell": 3}}, "RPBE against r²SCAN": {"on_each_member's_sign": {"agree": 3, "disagree": 0}, "on_each_pair's_order": {"agree": 0, "disagree": 0, "too_close_to_tell": 3}, "mean_difference": -0.00333, "mean_absolute_difference_as_percent_of_the_mean_size": 1.0, "mean_absolute_difference_in_changes_between_members_as_percent_of_their_mean_size": null}, "PBEsol against r²SCAN": {"on_each_member's_sign": {"agree": 3, "disagree": 0}, "on_each_pair's_order": {"agree": 0, "disagree": 0, "too_close_to_tell": 3}, "mean_difference": 0.00667, "mean_absolute_difference_as_percent_of_the_mean_size": 2.0, "mean_absolute_difference_in_changes_between_members_as_percent_of_their_mean_size": null}}}]}